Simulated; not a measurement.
{"formula": "Sc2CuSi3", "space_group": "Fmmm", "property": "relaxed structure and formation energy", "method": {"name": "r²SCAN", "program": "dft", "known_error": "On alloys and other crystals with few anions or none in our tests, it missed measured formation enthalpies by 0.05 eV per atom and volumes by 1.5% on average. Its competing phases and elements may have used one too. Put on one zero, their energies agreed within 0.13 meV per atom in nine of ten, but about one magnetic run in fifty ended in another state."}, "notes": ["A learned potential took the relaxation's first steps, and DFT finished it. No distortion of lower symmetry was looked for, except any that an order of spins or orbitals brings, so the crystal may be unstable against one.", "The hull is built from a list of measured and predicted phases of these elements, in the same method. Most of those were relaxed by a learned potential and then loosely by DFT, which in a few left the potential's cell as it was.", "In our tests the cohesive energies of 22 transition metals missed by 0.4 eV per atom on average, and a compound carries its elements' errors in proportion.", "The states at the Fermi level are averaged over about 0.1 eV.", "A label such as Sc1 counts that element's sites, in the structure's order.", "The formation energy is relative to hcp Sc (ferromagnetic in r²SCAN, unlike the real metal; the moments lower it by about 40 meV per atom), fcc Cu and diamond Si.", "Our list of phases has no other structure of this formula, so none was compared."], "values": {"formation_energy_eV_per_atom": -0.645, "energy_above_hull_meV_per_atom": 17, "cohesive_energy_eV_per_atom": 4.97, "band_gap_eV": 0.0, "states_at_fermi_level_per_eV_per_atom": 0.29, "unenhanced_sommerfeld_coefficient_mJ_per_K2_per_mol_of_atoms": 0.69, "density_g_per_cm3": 4.0, "volume_Å3_per_atom": 16.43, "magnetic_order": "none", "dimensions_of_bonding": 3, "is_polar": false, "nearest_neighbours_Å": {"Cu–Si": 2.2, "Sc–Si": 2.91}, "neighbours": {"Sc1": "8 Si (4 at 2.91 and 4 at 2.92 Å) and 4 Cu at 2.93 Å", "Sc2": "10 Si (2 at 2.92, 4 at 2.93 and 4 at 2.94 Å), 2 Cu at 2.96 Å and 1 Sc at 3.63 Å", "Cu": "3 Si (2 at 2.20 and 1 at 2.22 Å) and 6 Sc (4 at 2.93 and 2 at 2.96 Å)", "Si1": "1 Cu at 2.22 Å, 2 Si at 2.30 Å and 6 Sc at 2.92 Å", "Si2": "1 Cu at 2.20 Å, 2 Si at 2.29 and 2.30 Å and 6 Sc (2 at 2.91, 2 at 2.93 and 2 at 2.94 Å)"}, "lowest_mixture_of_other_formulas": [{"formula": "Sc3Cu4Si4", "space_group": "Immm", "share_of_atoms": 0.458, "formation_energy_eV_per_atom": -0.652, "structure_is_from": "the Materials Project"}, {"formula": "ScSi", "space_group": "Cmcm", "share_of_atoms": 0.417, "formation_energy_eV_per_atom": -0.87, "structure_is_from": "the Materials Project"}, {"formula": "Si", "share_of_atoms": 0.125}], "energy_above_that_mixture_meV_per_atom": 17}, "structure": {"cell": {"a": 7.473, "b": 7.806, "c": 13.52}, "sites": [["Sc", "8f", 0.25, 0.25, 0.25], ["Sc", "8g", 0.243, 0, 0], ["Cu", "8i", 0, 0, 0.3331], ["Si", "8i", 0, 0, 0.169], ["Si", "16m", 0, 0.244, 0.4153]], "relaxed_in": "r²SCAN", "before_relaxation": {"source": "a calculated one from the Alexandria database", "space_group": "Fmmm", "cell": {"a": 7.406, "b": 7.869, "c": 13.639}, "sites": [["Sc", "8f", 0.25, 0.25, 0.25], ["Sc", "8g", 0.2428, 0, 0], ["Cu", "8i", 0, 0, 0.3331], ["Si", "8i", 0, 0, 0.1684], ["Si", "16m", 0, 0.2446, 0.4156]]}}, "notes_on_the_results": {"notes": ["The relaxed crystal is itself among the listed phases, one from Alexandria.", "No lower state came from starting with parallel spins.", "Its electrons could fill whole bands, but these overlap the next by at least 0.78 eV."]}, "run_times": {"relaxation_and_ground_state": ["The learned potential PET-MAD, first guess at the structure, which DFT may not use (12 atoms): 11 s on 4 vCPUs (AMD EPYC).", "r²SCAN single point, 4 runs (12 atoms): from 11 s (189 k-points, light settings) to 21 s (189 k-points, spin-polarised, light settings) on 4 vCPUs (AMD EPYC), summing to 61 s.", "r²SCAN single point (12 atoms, 512 k-points): 9 s on 16 vCPUs (AMD EPYC).", "r²SCAN relaxation, 2 runs (12 atoms): 14 s (180 k-points, 5 steps) and 19 s (512 k-points, 4 steps) on 16 vCPUs (AMD EPYC).", "r²SCAN single point with band energies (12 atoms, 243 k-points, bands at 216 k-points): 15 s on 16 vCPUs (AMD EPYC).", "Together these used 20 vCPU-minutes."]}}